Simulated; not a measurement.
{"formula": "CaAg2SnSe4", "space_group": "Imma", "property": "Mössbauer parameters", "of": {"nucleus": "119Sn"}, "method": {"name": "r²SCAN", "program": "dft", "known_error": "In our tests its isomer shifts missed 27 measured ones by 0.12 mm/s on average, and its splittings were typically a quarter off, and too large for tin(II)."}, "notes": ["The parameters are for atoms at rest. Velocities are for the γ ray of 23.87 keV. The splitting has the sign of eQVzz, for the excited level's tabulated quadrupole moment Q of −132 mb (Stone, IAEA, INDC(NDS)-0833, 2021).", "The isomer shift is against CaSnO₃ or SnO₂, from the density at the nucleus by a straight line that is fitted to the measured shifts of 27 sites. How well it ranks similar crystals hasn't been tested.", "Spin–orbit coupling is left out, which can move the gradients at and beside Sn. In our tests it moved some heavy elements' by next to nothing, and Bi's in Bi₂Se₃ by over half."], "values": {"sites": {"Sn": {"isomer_shift_mm_per_s": 2.05, "quadrupole_splitting_mm_per_s": 0.43, "Vzz_1e21_V_per_m2": -5.21, "asymmetry": 0.01, "Vzz_axis": "towards a neighbouring Se"}}}, "structure": {"cell": {"a": 7.923, "b": 8.134, "c": 11.622}, "sites": [["Ag", "4a", 0, 0, 0], ["Ag", "4c", 0.25, 0.25, 0.25], ["Ca", "4b", 0, 0, 0.5], ["Sn", "4d", 0.25, 0.25, 0.75], ["Se", "8h", 0, 0.0028, 0.7505], ["Se", "8i", 0.2389, 0.25, 0.9876]], "relaxed_in": "r²SCAN", "starting_structure": "a calculated one from the Alexandria database"}, "ground_state": {"method": "r²SCAN", "program": "dft", "energy_above_hull_meV_per_atom": 86, "magnetic_order": "none"}, "notes_on_the_results": {"notes": ["By Löwdin's projections, Sn's valence shell holds 1.43 s and 1.95 p electrons, of which the p orbital along the axis of Vzz holds 0.67 electrons, and the two across it 0.64 each on average. These counts move charge from anions to cations, so they compare only between sites with like neighbours, and to about 0.03 electron. In our tests an imbalance of under 0.2 electron followed the gradient poorly. In a few test crystals an s electron was worth about +3.6 mm/s of shift, and a p electron −0.4."]}, "run_times": {"this_property": ["r²SCAN single point with electric field gradients, 2 runs (16 atoms): 33 s (288 k-points) and 54 s (8×8×8 k-mesh) on 16 vCPUs (Intel Xeon).", "r²SCAN single point (16 atoms, 288 k-points): 27 s on 16 vCPUs (Intel Xeon).", "Together these used 30 vCPU-minutes."]}}